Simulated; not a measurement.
{"formula": "ZnMnWO6", "space_group": "P4_2nm", "property": "magnetocrystalline anisotropy and orbital moments", "method": {"name": "r²SCAN with spin–orbit coupling, in the projected form, by second variation, without the spins' canting", "program": "dft", "known_error": "On insulators with first-row d³ or high-spin d⁵ ions in our tests, it missed the measured anisotropy by up to 0.35 meV per magnetic atom. On eight of those in the DFT code, second variation missed by up to 0.13 meV, which was half of that crystal's measured value, and gave the wrong sign for one with a tiny anisotropy. r²SCAN has no unique form for spins that can tilt. On 60 random magnets with small cells, in the DFT code but with older PAW data and coarser k-meshes, the spin–orbit part in its multicollinear form, which we trust less, differed from the projected form's by a median of 21%, and had the other sign for 6."}, "notes": ["Spin–orbit coupling is added to the collinear state by second variation. In r²SCAN the spin moments within atomic spheres are Mn ±2.47 μB. This calculation leaves out the U, so its moments and gap differ from the ground state's. Without spin–orbit coupling, and on a rough k-mesh, the gap is about 1.6 eV.", "With so heavy an element, second variation can be a third off a self-consistent result.", "The anisotropy is for 0 K, and includes the dipolar energy. We haven't tested the orbital moments against measurements.", "The remaining notes are on the crystal's structure and ground state.", "In our tests on oxides, the gap in r²SCAN with a U missed measured ones by 0.5 eV on average, and was about as often too wide as too narrow.", "r²SCAN+U can choose the wrong magnetic order, or give one to a crystal that really has none."], "caution": "Some of these results are doubtful; see the notes after them.", "structure": {"cell": {"a": 4.592, "c": 8.86}, "sites": [["Zn", "2a", 0, 0, 0], ["Mn", "2a", 0, 0, 0.3295], ["W", "2a", 0, 0, 0.6675], ["O", "4c", 0.1846, 0.1846, 0.4955], ["O", "4c", 0.2036, 0.2036, 0.1749], ["O", "4c", 0.2096, 0.2096, 0.8156]], "relaxed_in": "r²SCAN+U (U = 1.7 eV on Mn and 3 eV on W)", "starting_structure": "a calculated one from the Alexandria database"}, "values": {"anisotropy_constant_MJ_per_m3": -0.11, "anisotropy_energy_meV_per_magnetic_atom": -0.063, "easy_plane_at_right_angles_to": "c", "direction_is_clear_of_the_known_error": false, "orbital_moments_μB": {"spins along c": {"Mn": -0.018}, "spins along a": {"Mn": -0.022}}}, "ground_state": {"method": "r²SCAN+U", "program": "dft", "energy_above_hull_meV_per_atom": 59, "magnetic_order": "antiferromagnetic"}, "notes_on_the_results": {"notes": ["In the calculated order, spins are opposed in all of the Mn–Mn pairs at 4.59 Å and in half at 5.49 Å. The real crystal's pattern can be another.", "The spins come out lying in the plane at right angles to c. Along c they cost 0.063 meV per magnetic atom more, so K = −0.108 MJ/m³. In our tests on insulators semilocal functionals have missed by as much as this K, so which direction is easiest is in some doubt.", "In meV per magnetic atom, the energy along a less that along c is made of −0.073 from spin–orbit coupling in second variation and +0.010 from the dipolar fields between the atoms (without a sample's shape). Half the change in each element's spin–orbit energy is Zn +0.001, Mn −0.035, W −0.031, O −0.005. That splits what two elements cause together equally between them, and would add up to the first part if second order were exact.", "Orbital moments are means over a site's atoms, projected on orthogonalised (Löwdin) atomic orbitals, in second variation, and positive where parallel to the atom's spin.", "The dipolar part is summed over the spin density of the run without spin–orbit coupling. It leaves out each atom's field on itself, taking an atom to be all the points that lie nearest to it. With touching spheres as the atoms, it would be +0.007 meV per magnetic atom, in place of +0.010.", "In its projected form, r²SCAN sees the spin density only along the direction that is being tested, so a tilt of the spins away from that direction has no exchange field. Symmetry lets the spins cant when they lie along some of these directions. The projected form leaves out the energy of that canting, which can exceed the whole anisotropy, and reverse its sign. Second variation in the multicollinear form, which includes canting but can also give an ion a false anisotropy, above all one of spin ½, would make the whole energy along a less that along c −0.022 meV per magnetic atom, in place of −0.063.", "The finest k-mesh has 256 points, with a smearing of 0.05 eV. The directions are compared by their free energies at that smearing. The PAW data and the cutoff, of 594 eV, are the defaults of the DFT code."]}, "run_times": {"this_property": ["r²SCAN single point (36 atoms, 32 k-points, spin-polarised): 10 s on 8 vCPUs (Intel Xeon).", "NumPy and SciPy, dipolar sum over the spin density: 10 s on 8 vCPUs (Intel Xeon).", "r²SCAN single point with force-theorem magnetic anisotropy, continued from the converged state, 3 runs (36 atoms, 32 k-points, spin-polarised): from 38 s to 2.6 min (256-point k-mesh for the non-self-consistent bands) on 8 vCPUs (Intel Xeon), summing to 5.0 min.", "Together these used 43 vCPU-minutes."]}}